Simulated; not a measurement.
{"defect": "Ga in place of Al", "place": "4.8 Å into the amorphous Al₂O₃ from interface 2, the N face, (000-1), of Al₀.₂₅Ga₀.₇₅N under Al₂O₃", "stack": "Al₂O₃ on Al₀.₂₅Ga₀.₇₅N(0001)", "series": ["Ga on the Al site of amorphous Al₂O₃ in a stack of Al₂O₃ on Al₀.₂₅Ga₀.₇₅N(0001), by its depth at interface 2, the N face, (000-1), of Al₀.₂₅Ga₀.₇₅N under Al₂O₃"], "model": "The clean cell has 285 atoms and is 11.5 × 11.5 Å in the plane. It repeats 13 Å of Al₀.₂₅Ga₀.₇₅N and 11 Å of amorphous Al₂O₃, with no vacuum. The cell is a periodic stack of 13 Å of Al₀.₂₅Ga₀.₇₅N(0001), at GaN's r²SCAN lattice in the plane, and 11 Å of amorphous Al₂O₃, of about 3.2 g/cm³. The alloy's Al atoms lie at random, while its band edges are those of an ordered crystal. The channel's two faces have 12 N–Al, 10 Ga–O, 4 Al–O, 3 N–H and 1 Ga–H bonds. The film has just enough oxygen to close every shell. The learned potentials NEP89 and PET-MAD melted the film and cooled it over about 110 ps, with restraints that kept the faces' chosen bonds, the layers and a small dipole, and hindered its crystallising. It was chosen from several such quenches for a clean gap and a weak field in the channel, in r²SCAN, as Al₂O₃ on GaN(0001), whose elements were then changed. r²SCAN made and undid 24 defects in it, to let it settle, and relaxed its atoms and its period. A real interface has many local structures, and this is only one model. The disorder of so small a cell leaves a built-in field of about 0.6 V/nm in the film, in HSE06, which shifts its levels with depth. The Al₂O₃ has partly ordered, following the crystal, with its O in five planes, so it is no true glass, though its band edges are taken as the glass's.", "method": "Plane-wave PAW DFT in our DFT code, with waves that fade out about a cutoff of 510 eV and end at 561, the one k-point (¼, ¼, ¼) and 0.01 eV of Gaussian smearing. The meta-GGA r²SCAN and the screened hybrid HSE06 each relaxed all the atoms, at a fixed lattice. The learned potential PET-MAD, which knows no charge, relaxed 42 starts near this site and proposed 8 forms. Rough neutral single points, and then the relaxed states' orbitals, suggested which charges could be stable with the Fermi level between about -0.6 and 4.8 eV on HSE06's scale below. No charge past ±4 was tried, nor past ±2 in a cell that differs from the clean one only by an O atom or an added H. r²SCAN relaxed the likeliest forms, and some that were built by rule, with the charge 0 or −1. In each charge that it held, it also relaxed any new form among the lowest two that another learned potential found from those forms and 32 or more distortions. That search had two rounds, whose starts and forms are counted together, repeats included. The second had more and other distortions, and handed up to twice as many forms to r²SCAN. HSE06 relaxed the lowest of them and further starts, with the charge 0 or −1. Each charge's lowest state was then solved again, in every functional, with a free spin and a search for lower electronic states. A charge counts only if it stays at the defect. Its periodic images are removed by this study's own solution of Komsa and Pasquarello's model, with a Gaussian charge and a fitted dipole between layers of calculated permittivity, lined up at the far atoms. As a check, HSE06 relaxed each state again in a cell of twice the area, without that search. A layer's band edges are calculated apart, in the same functional on a k-mesh, and lined up by the potential at its inner atoms. They are the bulk material's, and lack a thin layer's confinement, though a monolayer's are those of the lone sheet. A crystal's have r²SCAN's shift from spin–orbit coupling, which nothing else has, and a glass's lie in the tails of its bands. No energy has vibrations or temperature.", "known_errors": "Against 10 measured levels of dangling bonds at Si and SiC under SiO₂, HSE06 was 0.58 eV off on average (28% of the gap). That failed our check, as it did no better between like cases than predicting no change. On Si its +1/0 levels were on average 0.31 eV too low (28%), and its 0/−1 levels 0.13 eV too high (12%). On SiC those of a C adatom over a second-layer C, which may not be the measured centre, were 2.01 eV too high (62%). On the hollow site, which was tried afterwards, its +1/0 level was 0.43 eV too low (13%), and its 0/−1 level 0.92 eV too high (28%). Against 46 measured levels of main-group defects in bulk crystals, placed in the middle of such stacks' channels, HSE06 gave a value for 43, and was 0.13 eV off on average (7% of the gap). That missed our marks, but beat predicting no change between like cases. Against 24 measured levels of transition metals placed likewise, HSE06 was 0.18 eV off on average (13% of the gap). That passed our check. Against 9 measured levels in insulators, which are less surely assigned, HSE06 gave a value for 7, and was 0.54 eV off on average (8% of the insulator's calculated gap), mostly too low. That missed our marks, but beat predicting no change between like cases. Against 36 measured valence offsets at insulators, HSE06 was 0.73 eV off on average (36% of their size), mostly too low. That missed our marks, but beat predicting no change between like cases. HSE06's isotropic hyperfine couplings were a median of 22% from 9 measured ones. That missed our marks, but beat predicting no change between like cases. This stack's HSE06 barrier for holes from Al₀.₂₅Ga₀.₇₅N into amorphous Al₂O₃, at its (0001) face, is 0.77 eV (77%) under the median of 2 laboratories' measurements. This stack's HSE06 barrier for electrons from Al₀.₂₅Ga₀.₇₅N into amorphous Al₂O₃, at its (0001) face, is 0.64 eV (30%) under one laboratory's measurement. A 4×4 k-mesh moved r²SCAN's formation energies of seven defects by up to 0.03 eV (about 1%) in a stack on Si that is 12 Å wide, and a Si vacancy's by 0.18 eV (about 5%) in one of 11 Å. The search for forms had one round unless the method says two, and it can miss a lower one, above all in a glass. After one round, a harder search put some charge over 0.1 eV lower in r²SCAN in 18 of 70 random defects, by 0.55 eV on average (19% of those formation energies) and up to 1.3. After two, a third round did so in 8 of 50 others, by 0.47 eV on average (23% of those formation energies) and up to 1.0. A state with fewer than two unpaired electrons had our DFT code's light search for lower electronic states, and its standard one lowered none of 180 such states. In 139 defects, VASP's r²SCAN levels on the same structures differed by 0.02 eV on average (0.8% of the first layer's HSE06 gap).", "notes": ["None of the other charges that were tried gave HSE06 a deep level in that range. This cell can't show a shallow level.", "The defect may have further levels in its own layer's wider gap, since a charge whose orbital lies in the bands of Al₀.₂₅Ga₀.₇₅N can't be kept on it here."], "conventions": "Edges, levels and orbitals count from each functional's own valence edge of Al₀.₂₅Ga₀.₇₅N, where that layer comes nearest to the defect. A formation energy has the Fermi level there, and exchanges atoms with α-Ga and fcc Al. A solid element has its r²SCAN structure, a dense k-mesh, and no spin unless it's Cr, Mn, Fe, Co or Ni. A hybrid's energy for a metal is a doubtful zero, as the program often warned there of an unstable state, and its search lowered Co and Ni by 0.1 to 0.3 eV an atom. Atoms keep their numbers in the clean stack. The near atoms' places count from the defect's centre, with z across the layers. Each is at its periodic image nearest that, so a bond may cross the cell's edge. An IAO charge is an atom's charge in our DFT code's intrinsic atomic orbitals.", "the_site_in_the_clean_stack_in_HSE06": {"atoms": [{"atom": "Al182", "bonds_angstrom": ["O 1.753", "O 1.753", "O 1.824", "O 1.841", "O 1.994"], "iao_charge": 1.32}]}, "band_edges_eV": {"HSE06": {"Al₀.₂₅Ga₀.₇₅N": {"valence": 0.0, "conduction": 3.71}, "amorphous Al₂O₃": {"valence": -0.65, "conduction": 4.79}}, "HISS": {"Al₀.₂₅Ga₀.₇₅N": {"valence": 0.0, "conduction": 4.6}, "amorphous Al₂O₃": {"valence": -0.89, "conduction": 5.62}}, "TASK": {"Al₀.₂₅Ga₀.₇₅N": {"valence": 0.0, "conduction": 3.67}, "amorphous Al₂O₃": {"valence": -0.46, "conduction": 5.65}}, "r²SCAN": {"Al₀.₂₅Ga₀.₇₅N": {"valence": 0.0, "conduction": 2.89}, "amorphous Al₂O₃": {"valence": -0.4, "conduction": 3.97}}, "G₀W₀ from HSE06, in the bulk crystal, on HSE06's scale, with no like correction to the defect's levels": {"known_error": "G₀W₀'s edges aren't shown to be better than the hybrids'. It has no vertex terms or vibrations, its gap of Si is 1.41 eV, or 26% over the 1.12 measured at room temperature, and a start from r²SCAN made seven crystals' gaps 6 to 15% narrower.", "Al₀.₂₅Ga₀.₇₅N": {"valence": -0.83, "conduction": 3.65}}}, "lowest held charges as the Fermi level rises through the gap of Al₀.₂₅Ga₀.₇₅N": {"HSE06": ["0"], "HISS": ["0"], "TASK": ["0"], "r²SCAN": ["0"]}, "charge_states": [{"charge": "0", "formation_energy_eV": {"HSE06": 3.16, "HISS": 3.31, "r²SCAN": 3.21}, "in_HSE06": {"net_spin_moment_mu_B": 0, "atoms": [{"atom": "Ga286", "bonds_angstrom": {"O268": 1.801, "O227": 1.818, "O277": 1.905, "O258": 1.912, "O239": 2.107}, "iao_charge": 1.15}], "new_bonds_angstrom": {"O227–Ga286": 1.82, "O239–Ga286": 2.11, "O258–Ga286": 1.91, "O268–Ga286": 1.8, "O277–Ga286": 1.91}, "largest_move_of_a_host_atom_angstrom": {"within 5 Å": 0.1, "beyond": 0.03}, "included_correction_for_periodic_images_eV": 0.0, "near_atoms_angstrom": {"Ga286": [0.0, 0.0, 0.0], "O268": [-1.14, 1.37, -0.27], "O227": [0.8, -1.15, -1.16], "O277": [1.01, -0.35, 1.58], "O258": [-1.11, -1.35, 0.77], "O239": [1.79, 1.03, -0.39], "Al244": [0.29, -2.02, 1.65], "Al192": [2.19, 0.97, 1.4], "Al252": [2.5, -0.47, -1.38], "Al203": [-0.49, 2.88, 0.63], "O260": [1.07, 2.44, 1.55], "Al247": [-2.41, -2.15, -0.01], "Al253": [-2.09, 1.76, -1.78], "O261": [-0.55, 1.55, -2.89], "Al209": [1.83, 2.35, -1.61], "Al186": [0.63, -1.96, -2.7], "O233": [0.2, 3.29, -1.13]}}, "change of HSE06's formation energy in a cell of twice the area, eV": 0.0}], "to_add_to_HSE06's_formation_energies_eV": {"with Al from amorphous Al₂O₃ that is in equilibrium with the element O": -7.49}, "charges_tried_and_not_held": {"HSE06": {"−1": "an electron lay in the stack's own empty states, wholly or in part"}, "r²SCAN": {"−1": "an electron lay in the stack's own empty states, wholly or in part"}}, "agreement_of_the_functionals": {"formation_energies_of_one_sign": "1 of 1"}, "run_times": ["r²SCAN relaxation in our DFT code (285 atoms): 55 s on 16 vCPUs (AMD EPYC).", "search of the defect's forms with the learned potential PET-MAD, 2 runs (285 atoms): 139 to 214 s each on 16 vCPUs (Intel Xeon).", "r²SCAN single point with a search for lower states in our DFT code (285 atoms): 111 s on 16 vCPUs (AMD EPYC).", "r²SCAN rough single points on the proposed forms in our DFT code (285 atoms): 92 s on 16 vCPUs (AMD EPYC).", "r²SCAN relaxation in our DFT code, 5 runs (285 atoms): 11 to 15 s each on one H100.", "relaxations with a learned potential, and not DFT, 2 runs (285 atoms): 9 to 16 s each on one shared H100.", "r²SCAN single point with a search for lower states in our DFT code (285 atoms): 13 s on one H100.", "HSE06 relaxation in our DFT code (285 atoms): 322 s on 16 vCPUs (AMD EPYC).", "HSE06 single point with a search for lower states in our DFT code (285 atoms): 36 s on one H200.", "HSE06 relaxation in our DFT code, 3 runs (285 to 570 atoms): 16 to 35 s each on one H100.", "HSE06 single point with a search for lower states in our DFT code (285 atoms): 36 s on one H100.", "HISS single point with a search for lower states in our DFT code (285 atoms): 50 s on one H100.", "HISS single point with a search for lower states in our DFT code (285 atoms): 59 s on one H200.", "TASK single point with a search for lower states in our DFT code (285 atoms): 13 s on one H100.", "TASK single point with a search for lower states in our DFT code (285 atoms): 141 s on 16 vCPUs (AMD EPYC).", "HSE06 relaxation in our DFT code (570 atoms): 31 s on one H200."]}